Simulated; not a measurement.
{"formula": "Y(OH)3", "space_group": "P6_3/m", "property": "point defect", "of": {"defect": "Cl on O's site"}, "method": {"name": "r²SCAN supercell at one k-point, searched from several starting structures in PBEsol, corrected for its size, and set against HSE06's band edges", "program": "VASP 6.6.1, with our DFT code for the band edges and the permittivity, and pydefect 0.10.1 for the correction"}, "notes": ["Charges from +1 to −1 were calculated, in a supercell of 84 atoms whose images lie 9.5 Å apart. There, at one mean-value k-point, away from Γ, VASP relaxed 13 defect structures with PBEsol, and then, with r²SCAN, the best at each charge that the defect held. A relaxation stops, often at its first step in the second functional, once it is predicted to gain under 4 meV more in the first or 8 meV in the second, and that gain is counted. One that runs out of steps may have up to 50 meV left. The size correction (after Kumagai and Oba) uses a static permittivity of 7 to 43 by axis.", "Only the nearest neighbours are listed, so longer bonds may be left out.", "The remaining notes are on the crystal's structure and ground state.", "The gap in r²SCAN is typically 20 to 30% too narrow, by our tests."], "caution": "Some of these results are doubtful; see the notes after them.", "structure": {"cell": {"a": 6.28, "c": 3.532}, "sites": [["Y", "2c", "1/3", "2/3", 0.25], ["O", "6h", 0.396, 0.0846, 0.25], ["H", "6h", 0.2767, 0.1381, 0.25]], "relaxed_in": "r²SCAN", "starting_structure": "a measured one from the Crystallography Open Database"}, "values": {"stable_charges": null, "transition_levels": null, "formation_energy_with_fermi_level_at_valence_band_top_eV": null, "formation_energy_with_fermi_level_in_mid_gap_eV": null}, "ground_state": {"method": "r²SCAN", "program": "our DFT code", "energy_above_hull_meV_per_atom": 0, "magnetic_order": "none"}, "notes_on_the_results": {"notes": ["The band edges are HSE06's, by our DFT code, 5.6 eV apart. Aligned by the mean electrostatic potential, HSE06's valence-band top lies 0.82 eV below r²SCAN's, and its conduction-band bottom 0.39 eV above r²SCAN's, whose gap is 4.35 eV with the supercell's settings. Unless it is said below, a deep level stays put while those edges move, so its depth changes by that edge's shift.", "The defect's levels aren't settled, since at a charge of −1 a run didn't finish or didn't settle.", "The study goes on without counting those runs of the defect, so none of the numbers below is settled. As the Fermi level rises through the gap, the defect's charge goes from +1 to −1. (+1/−1) isn't settled: at a charge of 0, the search for a trapped electron found only one that has at most a quarter of its orbital on any one atom, and whose depth this method can't give. Whatever that state's energy, the charges +1 and −1 cross 3.34 eV above the valence-band top and 2.21 eV below the conduction-band bottom, so the donor level is at least that deep. The charge of −1 may not be stable at all, since the state at a charge of 0 may lie lower.", "At a charge of +1, it has 3 H at 1.90 to 2.25 Å, where O had 3 H at 0.96 to 2.33 Å, and lies 0.6 Å off the site, and one H atom has moved 1.6 Å away from the defect's site. At a charge of −1, it has 6 H at 2.13 to 2.76 Å and 3 Y at 2.81 to 2.85 Å, where O had 2 H at 0.96 to 2.33 Å and 3 Y at 2.41 to 2.45 Å (of which 1 H is now 3.24 Å away), and lies 0.6 Å off the site, and one H atom has moved 3.1 Å away from the defect's site.", "Formation energy, not settled: 1.60 eV with the Fermi level in mid-gap (−1.18 eV at the valence-band top and −0.05 eV at the conduction-band bottom), under the conditions of growth that favour the defect most, with chemical potentials, counted from the elements at 0 K, of −1.53 eV for Cl and −1.71 eV for O, in equilibrium with H₂ gas at 1000 K and 1 bar and solid Y(OH)₂Cl (structure by analogy). Where the energy is below zero, the defect would form until it had moved the Fermi level.", "At a charge of −1 at least one starting structure didn't settle, or rearranged the whole cell, and is left out.", "These further numbers aren't settled. A state at a charge of 0 isn't counted, since a carrier might trap itself more deeply. If it is counted, then by r²SCAN's own states, at +1, 0 and −1, the metastable (+1/0) lies 0.69 eV below the conduction-band bottom. At a charge of 0 the search for a trapped electron found one that is bound by 0.86 eV, but only 11% of it lies on its leading atom. The distortion that traps the electron costs 1.74 eV, so that its light would peak at 2.96 eV.", "The remaining notes are on the crystal's structure and ground state.", "Learned potentials relaxed some other structures of this formula and put them higher, and DFT didn't calculate them, so one may still be lower."], "on_the_method": {"known_error": "Twenty donors' levels were 0.15 eV from measured ones on average, but the seven deeper than 0.1 eV were 0.4 off and the worst 1.4; formation energies were 0.5 eV off for Schottky and Frenkel pairs, nearly all in halides, and a like calculation of neutral oxygen vacancies was 0.8 eV off."}}, "run_times": {"this_property": ["Our DFT code, r²SCAN single point (14 atoms, 112 k-points): 4 s on 4 vCPUs (Intel Xeon).", "Our DFT code, HSE06 single point (14 atoms, 54 k-points): 5 s on 16 vCPUs (Intel Xeon).", "Our DFT code, r²SCAN single point with band energies (14 atoms, 200 k-points, bands at 4 k-points): 6 s on 4 vCPUs (Intel Xeon).", "Our DFT code, r²SCAN DFPT Γ-point phonons, permittivity and Born charges with their ground state (14 atoms, 112 k-points, further k-points of its own for the field's response): 14 s on 16 vCPUs (AMD EPYC).", "pydefect, finite-size charge corrections, 22 runs: 2 to 4 s each on 4 vCPUs (AMD EPYC), summing to 59 s.", "Its runs, timed or not, include those on the perfect crystal, and any on an element, but not those behind its hull of competing phases."]}}